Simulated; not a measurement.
{"formula": "K2Tl2Te2Se", "space_group": "C2/m", "property": "relaxed structure and formation energy", "method": {"name": "r²SCAN+rVV10", "program": "our DFT code"}, "notes": ["A learned potential took the relaxation's first steps, and DFT finished it. No distortion of lower symmetry was looked for, except any that an order of spins or orbitals brings, so the crystal may be unstable against one.", "The values with spin–orbit coupling rest on a further run, with no atom moved. All the others leave it out. In our tests on six compounds, our DFT code and VASP differed by 0.01 eV per atom on average in the coupling's effect on the formation energy.", "The hull is built from a list of measured and predicted phases of these elements, in the same method. Most of those were relaxed by a learned potential and then loosely by DFT, which in a few left the potential's cell as it was.", "Without spin–orbit coupling, which lowers free atoms of Tl, Pb, Bi and Po, the cohesive energy is too high.", "The formation energy is relative to bcc K, hcp Tl, trigonal Te and trigonal Se.", "Our list of phases has no other structure of this formula, so none was compared."], "caution": "Some of these results are doubtful; see the notes after them.", "structure": {"cell": {"a": 15.576, "b": 4.558, "c": 8.595, "beta": 120.54}, "sites": [["K", "4i", 0.4665, 0, 0.2361], ["Tl", "4i", 0.1947, 0, 0.2803], ["Te", "4i", 0.157, 0, 0.6142], ["Se", "2a", 0, 0, 0]], "relaxed_in": "r²SCAN+rVV10", "before_relaxation": {"source": "a calculated one from the Alexandria database", "space_group": "C2/m", "cell": {"a": 15.588, "b": 4.654, "c": 8.891, "beta": 120.52}, "sites": [["K", "4i", 0.4655, 0, 0.2314], ["Tl", "4i", 0.1956, 0, 0.2836], ["Te", "4i", 0.155, 0, 0.6083], ["Se", "2a", 0, 0, 0]]}}, "values": {"formation_energy_eV_per_atom": -0.715, "energy_above_hull_meV_per_atom": 59, "cohesive_energy_eV_per_atom": 2.75, "band_gap_eV": 0.0, "states_at_fermi_level_per_eV_per_atom": null, "unenhanced_sommerfeld_coefficient_mJ_per_K2_per_mol_of_atoms": null, "density_g_per_cm3": 5.19, "volume_Å3_per_atom": 37.54, "magnetic_order": "none", "formation_energy_with_spin_orbit_eV_per_atom": -0.702, "band_gap_with_spin_orbit_eV": 0.0, "states_at_fermi_level_with_spin_orbit_per_eV_per_atom": null, "dimensions_of_bonding": 3, "is_polar": false, "nearest_neighbours_Å": {"Tl–Se": 2.75, "Tl–Te": 3.04, "K–Se": 3.26}, "neighbours": {"K": "2 Se at 3.26 Å (89° apart) and 4 Te (2 at 3.61 and 2 at 3.84 Å) [distorted KSe₂Te₄ trigonal prism]", "Tl": "1 Se at 2.75 Å and 3 Te (2 at 3.04 and 1 at 3.21 Å) [TlSeTe₃, with angles of 97, 99, 101 and 126°]", "Te": "3 Tl (2 at 3.04 and 1 at 3.21 Å) and 4 K (2 at 3.61 and 2 at 3.84 Å)", "Se": "2 Tl at 2.75 Å (180° apart) and 4 K at 3.26 Å"}, "shortest_distances_of_other_pairs_Å": {"Tl–Tl": 3.98}, "lowest_mixture_of_other_formulas": [{"formula": "Tl5Te3", "space_group": "I4/mcm", "share_of_atoms": 0.381, "formation_energy_eV_per_atom": -0.338, "structure_is_from": "the Materials Project"}, {"formula": "K3TlSe3", "space_group": "P2_1/c", "share_of_atoms": 0.333, "formation_energy_eV_per_atom": -1.066, "structure_is_from": "Alexandria"}, {"formula": "K2Te2", "space_group": "Pbam", "share_of_atoms": 0.286, "formation_energy_eV_per_atom": -1.014, "structure_is_by_analogy": true}], "energy_above_that_mixture_meV_per_atom": 59}, "notes_on_the_results": {"notes": ["Through its 3 Te and 1 Se, Tl shares edges with 2 Tl, and corners with 3 Tl (Tl–Te/Se–Tl 97 to 180°). That count leaves out K.", "No moments survive from a start with parallel spins.", "It has no gap, as the valence and conduction bands overlap, by at least 0.04 eV.", "With spin–orbit coupling it has no gap, as the valence and conduction bands overlap by at least 0.02 eV. Without it there is none, as they overlap by at least 0.04 eV. The two overlaps come from different k-points, so a change in them needn't all be the coupling's.", "Its bands, in r²SCAN+rVV10, touch or overlap only slightly, and that functional can close a real gap.", "No value is given for the states at the Fermi level or the Sommerfeld coefficient, since the k-mesh may be too coarse for them."], "on_the_method": {"known_error": "On compounds with a large volume per atom in our tests, it missed measured formation enthalpies by 0.06 eV per atom and volumes by 1.7% on average. Its competing phases and elements may have used any of our builds. Put on one zero, their energies agreed within 0.13 meV per atom in nine of ten, but about one magnetic run in fifty ended in another state."}}, "run_times": {"relaxation_and_ground_state": ["The learned potential PET-MAD, first guess at the structure, which DFT may not use (7 atoms): 12 s on 4 vCPUs (Intel Xeon).", "Our DFT code, r²SCAN+rVV10 single point, 3 runs (7 atoms): from 14 s (45 k-points, spin-polarised) to 19 s (48 k-points, spin-polarised, light settings) on 4 vCPUs (Intel Xeon), summing to 47 s.", "Our DFT code, r²SCAN+rVV10 relaxation, 3 runs (7 atoms): from 8 s (144 k-points, 5 steps) to 11 s (80 k-points, 8 steps) on 16 vCPUs, summing to 29 s.", "Our DFT code, r²SCAN+rVV10 single point with band energies (7 atoms, 96 k-points, bands at 140 k-points): 19 s on 16 vCPUs (Intel Xeon).", "Our DFT code, r²SCAN+rVV10 single point with band energies, 2 runs (7 atoms, 96 k-points): 21 s (bands at 17 k-points) and 28 s (bands at 32 k-points) on 4 vCPUs (Intel Xeon).", "Our DFT code, r²SCAN+rVV10 single point with density of states (7 atoms, 80 k-points, 640-point k-mesh for the density of states): 19 s on 16 vCPUs (Intel Xeon).", "Our DFT code, r²SCAN+rVV10+SOC single point with density of states (7 atoms, 80 k-points, 640-point k-mesh for the density of states): 2.8 min on 16 vCPUs (Intel Xeon).", "Our DFT code, r²SCAN+rVV10+SOC single point with band energies (7 atoms, 80 k-points, bands at 13 k-points): 18 s on 16 vCPUs (Intel Xeon).", "Together these used 74 vCPU-minutes."]}}